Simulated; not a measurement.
{"formula": "La6NiBi2", "space_group": "P-62m", "property": "relaxed structure and formation energy", "method": {"name": "r²SCAN+rVV10", "program": "dft", "known_error": "On compounds with a large volume per atom in our tests, it missed measured formation enthalpies by 0.06 eV per atom and volumes by 1.7% on average. Its competing phases and elements may have used any of our builds. Put on one zero, their energies agreed within 0.13 meV per atom in nine of ten, but about one magnetic run in fifty ended in another state."}, "notes": ["A learned potential took the relaxation's first steps, and DFT finished it. No distortion of lower symmetry was looked for, except any that an order of spins or orbitals brings, so the crystal may be unstable against one.", "The values with spin–orbit coupling rest on a further run, with no atom moved and the spins started along c. All the others leave it out.", "The hull is built from a list of measured and predicted phases of these elements, in the same method. Most of those were relaxed by a learned potential and then loosely by DFT, which in a few left the potential's cell as it was.", "In our tests the cohesive energies of 22 transition metals missed by 0.4 eV per atom on average, and a compound carries its elements' errors in proportion.", "Without spin–orbit coupling, which lowers free atoms of Tl, Pb, Bi and Po, the cohesive energy is too high.", "The states at the Fermi level are averaged over about 0.1 eV.", "A label such as La1 counts that element's sites, in the structure's order.", "The formation energy is relative to double hcp La, ferromagnetic fcc Ni and rhombohedral Bi.", "Our list of phases has no other structure of this formula, so none was compared.", "r²SCAN+rVV10 can give a metal moments that are too large, or that the real one lacks, and can choose the wrong order."], "caution": "Some of these results are doubtful; see the notes after them.", "values": {"formation_energy_eV_per_atom": -0.649, "energy_above_hull_meV_per_atom": 40, "cohesive_energy_eV_per_atom": 4.58, "band_gap_eV": 0.0, "states_at_fermi_level_per_eV_per_atom": 0.77, "unenhanced_sommerfeld_coefficient_mJ_per_K2_per_mol_of_atoms": 1.82, "density_g_per_cm3": 7.61, "volume_Å3_per_atom": 31.74, "magnetic_order": "ferrimagnetic", "kind_of_order_is_decided_in_this_method": false, "net_moment_μB_per_formula_unit": 1.12, "formation_energy_with_spin_orbit_eV_per_atom": -0.64, "band_gap_with_spin_orbit_eV": 0.0, "states_at_fermi_level_with_spin_orbit_per_eV_per_atom": 0.8, "dimensions_of_bonding": 3, "is_polar": false, "nearest_neighbours_Å": {"La–Ni": 2.94, "La–Bi": 3.4}, "neighbours": {"La1": "4 Bi at 3.40 Å, 1 Ni at 3.64 Å and 6 La (2 at 3.79 and 4 at 3.81 Å)", "La2": "2 Ni at 2.94 Å (92° apart), 2 Bi at 3.48 Å and 8 La (2 at 3.53, 2 at 3.79 and 4 at 3.81 Å)", "Ni": "9 La (6 at 2.94 and 3 at 3.64 Å)", "Bi": "9 La (6 at 3.40 and 3 at 3.48 Å)"}, "lowest_mixture_of_other_formulas": [{"formula": "La2Bi", "space_group": "I4/mmm", "share_of_atoms": 0.583, "formation_energy_eV_per_atom": -0.93, "structure_is_from": "the Materials Project"}, {"formula": "La7Ni3", "space_group": "P6_3mc", "share_of_atoms": 0.278, "formation_energy_eV_per_atom": -0.19, "structure_is_from": "the Materials Project"}, {"formula": "La3NiBi", "space_group": "Pnma", "share_of_atoms": 0.139, "formation_energy_eV_per_atom": -0.68, "structure_is_by_analogy": true}], "energy_above_that_mixture_meV_per_atom": 40}, "structure": {"cell": {"a": 8.818, "c": 4.243}, "sites": [["La", "3f", 0.4129, 0, 0], ["La", "3g", 0.7688, 0, 0.5], ["Ni", "1a", 0, 0, 0], ["Bi", "2d", "1/3", "2/3", 0.5]], "relaxed_in": "r²SCAN+rVV10", "before_relaxation": {"source": "a calculated one from the Alexandria database", "space_group": "P-62m", "cell": {"a": 8.896, "c": 4.192}, "sites": [["La", "3f", 0.4121, 0, 0], ["La", "3g", 0.7655, 0, 0.5], ["Ni", "1a", 0, 0, 0], ["Bi", "2d", "1/3", "2/3", 0.5]]}}, "notes_on_the_results": {"notes": ["The magnetic order is undecided, since the lowest states are too close to rank with confidence.", "In its magnetic order, a distortion strains the crystal by up to 0.4% and shifts atoms by up to 0.04 Å, which is averaged out in the structure that is given."]}, "run_times": {"relaxation_and_ground_state": ["The learned potential PET-OMat, first guess at the structure, which DFT may not use (9 atoms): 9 s on 4 vCPUs (AMD EPYC).", "r²SCAN+rVV10 single point, 3 runs (9 atoms): from 15 s (128 k-points, light settings) to 39 s (54 k-points, spin-polarised) on 4 vCPUs (AMD EPYC), summing to 90 s.", "r²SCAN+rVV10 single point, 6 runs (spin-polarised): from 19 s (9 atoms, 128 k-points, light settings) to 3.1 min (18 atoms, 64 k-points, light settings) on 16 vCPUs (AMD EPYC), summing to 6.5 min.", "r²SCAN+rVV10 relaxation, 4 runs (9 atoms, spin-polarised): from 42 s (225 k-points, 6 steps) to 1.7 min (225 k-points, 7 steps) on 16 vCPUs (AMD EPYC), summing to 5.1 min.", "r²SCAN+rVV10 single point, 2 runs (18 atoms, spin-polarised, light settings): 94 s (4×4×4 k-mesh) and 3.2 min (64 k-points) on 16 vCPUs (AMD EPYC).", "r²SCAN+rVV10 single point with band energies (9 atoms, 360 k-points, bands at 160 k-points, spin-polarised): 91 s on 16 vCPUs (AMD EPYC).", "r²SCAN+rVV10 single point with density of states (9 atoms, 64 k-points, 512-point k-mesh for the density of states, spin-polarised): 41 s on 16 vCPUs (AMD EPYC).", "r²SCAN+rVV10+SOC single point with density of states (9 atoms, 64 k-points, 512-point k-mesh for the density of states): 2.0 min on 16 vCPUs (AMD EPYC).", "Together these used 5.6 vCPU-hours."]}}